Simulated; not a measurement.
{"material": "amorphous SiO₂/largely crystalline HfO₂ with an oxide layer of 50% Po and 50% Th", "family": "dipole layers between amorphous silica and largely crystalline hafnia", "design": {"dopant": "Th", "codopant": "Po", "share": 50}, "added_cations_1e14_per_cm2": {"Po": 3.63, "Th": 3.63}, "method": "Learned potentials made this structure. NEP89 quenched the two films, and PET-MAD relaxed them, and then, with every mass set to 25 u, melted the middle of the stack at 5000 K, held it at 3200 K for 4.5 ps, cooled it to 1400 K in 9 ps and then to 100 K, and relaxed it. r²SCAN at 500 eV (PAW, Γ point, dipole correction) then relaxed it for up to 12 steps, towards 0.12 eV/Å. Atoms tagged 0 stayed where the potentials put them, and those tagged 2 moved as one body. The undoped stacks' and crystalline oxides' values were calculated beforehand in the DFT code, with the same PAW files. A threshold shift is the vacuum step of a blank, which is the same stack with a layer of HfO₂, less this stack's.", "check_against_measurements": "This method missed its check: for six elements, differences between mean shifts were 0.32 V off, where 0.25 was allowed and predicting no change gives 0.44. That supports a large change's direction, and not its size. The other quantities are unchecked. No measured shift was compared for Po. No measured shift was compared for Th.", "limits": "There is no silicon channel, gate metal or fixed charge, and the layer was put at the interface by hand. The potentials have no explicit long-range electrostatics. PET-MAD's energies favour large dipoles more than r²SCAN's do, so it probably exaggerates differences between layers. The slab's free faces can set its gap. The melt's height is fixed by an assumed volume for each oxide, which the added thickness mostly repeats.", "note": "This is one small glass. Its step scatters from glass to glass by 0.6 to 1.2 V, depending on the layer, so only the mean of many is a prediction. A state's shares are as the DFT code divides it among the atoms, and another division would give other shares.", "zero_of_the_shifts": "The blank only adds HfO₂ to HfO₂, which should shift nothing, yet its vacuum step lies 0.26 ± 0.05 V from that of the stack with no layer, for an unknown cause. So the zero of these shifts is unsure by about that much, and those from the blank were mostly more negative than the measured ones.", "threshold_shift_of_all_cells_V": {"mean": -0.834, "standard_error": 0.07, "cells": 127, "mean_from_the_stack_with_no_layer": -0.569}, "r2SCAN": {"vacuum_step_hafnia_less_silica_eV": 0.239, "slab_gap_eV": 2.513, "highest_filled_state_shares": {"O": 0.94, "Si": 0.0, "Hf": 0.06, "Th": 0.0, "Po": 0.0}, "lowest_empty_state_shares": {"O": 0.47, "Si": 0.01, "Hf": 0.04, "Th": 0.01, "Po": 0.46}, "threshold_shift_V": -1.505, "largest_force_left_eV_per_angstrom": 0.114, "dopants": {"Po": {"effective_coordination_number": 3.59, "oxygen_bond_angstrom": 2.087, "share_of_its_oxygens_on_Si": 0.36, "share_of_its_oxygens_on_Hf": 0.43}, "Th": {"effective_coordination_number": 6.13, "oxygen_bond_angstrom": 2.366, "share_of_its_oxygens_on_Si": 0.3, "share_of_its_oxygens_on_Hf": 0.61}}, "Si_O_Si_bridges": 42, "oxygens_on_one_Si": 12, "O_O_bonds": 0}, "structure_from_the_learned_potentials": {"cell_angstrom": [10.5, 10.5, 30.0], "elements": "O O Si O O O O O O Si Si O Si Si Si O O O Si O O O Si O O O Si Si O O Si O O O Si O Si O O Si O O O O O Si O Si O Si Si O O Si Si Si O O O O O Si O O O O Si Si O O O O Hf O O Hf Hf O O Hf O O O Hf O O O O O O O O O Hf O O O Hf Hf O O Hf O Hf O O Hf O Hf O Hf O O O Hf O Hf Hf O O O O O Hf Hf O Hf Hf Hf Hf O O O O O O Hf O O O O Hf O O O Th Po Po Th O O Th O O Po O Po O O O O O O O Th O O O", "tags": "011110111000001011111011111000010110111000100010011000110110111011010101211221211111222112112222112221111222212121111222221121121111112211222222111111111111111111111111", "positions_angstrom": [[4.499, 5.243, 8.209], [1.786, 3.434, 10.116], [9.275, 7.258, 13.796], [9.593, 8.324, 12.564], [3.53, 8.182, 11.819], [5.368, 9.921, 8.039], [9.048, 8.132, 15.119], [9.433, 10.489, 10.881], [0.024, 5.572, 10.446], [0.792, 3.009, 8.86], [7.914, 2.068, 6.585], [8.447, 5.785, 8.719], [2.76, 0.124, 5.845], [0.438, 2.083, 6.075], [9.102, 6.273, 10.086], [2.792, 8.955, 5.432], [1.916, 4.952, 12.191], [9.217, 7.901, 10.055], [1.563, 5.004, 10.608], [7.965, 5.824, 11.142], [1.034, 8.752, 10.759], [0.823, 3.657, 5.69], [7.528, 2.69, 12.796], [6.023, 1.002, 10.073], [10.499, 6.196, 13.873], [0.075, 1.718, 12.422], [4.942, 2.91, 16.075], [3.788, 9.513, 8.233], [1.086, 4.467, 8.141], [6.609, 2.054, 5.58], [2.963, 7.455, 6.262], [6.702, 1.264, 12.69], [4.731, 3.863, 5.955], [8.332, 2.578, 11.393], [4.202, 5.731, 9.729], [4.02, 1.155, 5.427], [3.129, 0.772, 13.284], [6.634, 4.161, 12.733], [3.168, 5.954, 14.324], [8.201, 5.135, 7.262], [9.337, 1.757, 5.832], [6.716, 5.608, 6.693], [3.845, 1.929, 16.788], [8.079, 3.522, 7.289], [2.84, 0.066, 7.464], [6.01, 0.874, 8.455], [5.048, 7.156, 9.987], [5.057, 2.26, 6.113], [9.622, 5.495, 6.491], [9.639, 1.635, 11.118], [5.726, 0.532, 11.604], [3.342, 8.028, 7.74], [1.396, 0.926, 5.385], [5.08, 5.308, 6.68], [2.514, 9.312, 11.114], [7.053, 5.745, 12.437], [7.493, 1.018, 7.776], [2.192, 10.325, 12.318], [4.298, 1.11, 12.129], [1.676, 6.366, 6.279], [2.592, 6.034, 9.87], [5.105, 7.9, 11.432], [10.1, 2.337, 9.736], [4.261, 6.503, 5.882], [3.358, 9.734, 9.804], [7.922, 6.388, 13.625], [0.707, 5.04, 6.629], [9.93, 8.946, 11.081], [0.707, 1.94, 7.657], [2.423, 2.235, 13.497], [5.08, 1.998, 7.726], [4.53, 4.673, 10.91], [9.073, 4.775, 23.076], [9.981, 0.507, 18.175], [1.706, 3.8, 15.792], [3.821, 2.188, 24.182], [7.321, 2.189, 24.184], [6.446, 2.992, 16.718], [5.57, 6.137, 24.557], [6.694, 5.175, 16.736], [2.379, 7.478, 20.374], [7.366, 0.713, 18.765], [0.668, 6.614, 16.74], [0.393, 7.261, 20.593], [0.317, 8.911, 22.8], [9.074, 3.333, 24.606], [3.821, 8.91, 22.797], [1.452, 8.466, 14.95], [7.152, 3.365, 19.953], [3.825, 6.189, 22.598], [5.806, 7.931, 19.714], [6.384, 7.081, 16.144], [7.315, 8.909, 22.799], [9.066, 10.023, 23.083], [7.319, 6.191, 22.598], [9.066, 0.889, 24.556], [4.258, 2.625, 19.897], [0.248, 3.709, 20.007], [5.569, 10.027, 23.086], [7.325, 3.66, 22.79], [2.07, 3.33, 24.6], [3.674, 10.231, 16.68], [8.493, 5.0, 16.092], [9.613, 5.742, 17.579], [5.45, 5.023, 20.968], [0.321, 6.191, 22.597], [5.574, 4.777, 23.075], [5.57, 0.892, 24.562], [0.318, 7.434, 24.186], [0.253, 8.935, 19.45], [3.819, 7.435, 24.186], [3.914, 10.107, 18.816], [9.065, 8.579, 24.611], [4.695, 4.567, 16.201], [0.259, 0.421, 20.203], [1.962, 4.493, 20.962], [7.367, 5.332, 20.444], [0.319, 2.187, 24.18], [2.069, 6.135, 24.553], [3.823, 3.659, 22.788], [2.069, 0.888, 24.553], [0.317, 0.94, 22.597], [8.888, 10.195, 20.947], [7.508, 1.593, 20.58], [7.316, 7.434, 24.187], [2.094, 10.376, 20.997], [3.694, 4.489, 19.969], [2.069, 10.022, 23.081], [3.866, 8.014, 19.199], [1.541, 2.419, 17.304], [8.734, 7.228, 20.553], [5.707, 0.172, 20.938], [9.17, 4.649, 21.031], [10.244, 3.596, 18.006], [3.827, 0.94, 22.599], [2.069, 8.578, 24.609], [3.875, 0.814, 20.427], [4.949, 2.734, 14.463], [7.316, 0.94, 22.6], [0.321, 3.66, 22.786], [5.566, 8.582, 24.615], [2.073, 4.774, 23.075], [9.07, 6.137, 24.555], [5.572, 3.335, 24.601], [8.476, 2.763, 14.077], [7.756, 8.79, 19.393], [6.92, 8.875, 15.343], [1.789, 7.182, 13.441], [0.244, 9.0, 16.866], [0.006, 1.771, 15.719], [0.248, 5.767, 19.323], [2.743, 5.738, 16.743], [3.624, 0.003, 14.598], [3.1, 8.224, 17.263], [0.182, 2.996, 14.128], [1.786, 0.323, 16.992], [8.483, 1.555, 17.195], [5.833, 9.366, 11.619], [9.023, 7.717, 17.771], [5.743, 6.752, 12.428], [1.396, 1.987, 19.442], [9.505, 2.104, 20.464], [4.093, 6.031, 18.637], [2.486, 4.044, 18.275], [3.909, 4.01, 12.994], [8.356, 10.144, 16.328], [5.668, 9.743, 16.644], [7.529, 5.632, 18.467]]}, "structure_after_r2SCAN": {"cell_angstrom": [10.5, 10.5, 30.0], "elements": "O O Si O O O O O O Si Si O Si Si Si O O O Si O O O Si O O O Si Si O O Si O O O Si O Si O O Si O O O O O Si O Si O Si Si O O Si Si Si O O O O O Si O O O O Si Si O O O O Hf O O Hf Hf O O Hf O O O Hf O O O O O O O O O Hf O O O Hf Hf O O Hf O Hf O O Hf O Hf O Hf O O O Hf O Hf Hf O O O O O Hf Hf O Hf Hf Hf Hf O O O O O O Hf O O O O Hf O O O Th Po Po Th O O Th O O Po O Po O O O O O O O Th O O O", "tags": "011110111000001011111011111000010110111000100010011000110110111011010101211221211111222112112222112221111222212121111222221121121111112211222222111111111111111111111111", "positions_angstrom": [[4.499, 5.243, 8.209], [1.787, 3.421, 10.108], [9.247, 7.338, 13.748], [9.605, 8.35, 12.478], [3.55, 8.239, 11.811], [5.368, 9.921, 8.039], [9.025, 8.305, 14.999], [9.445, 10.522, 10.84], [0.037, 5.573, 10.451], [0.792, 3.009, 8.86], [7.914, 2.068, 6.585], [8.447, 5.785, 8.719], [2.76, 0.124, 5.845], [0.438, 2.083, 6.075], [9.13, 6.294, 10.066], [2.792, 8.955, 5.432], [1.908, 4.942, 12.213], [9.283, 7.919, 9.978], [1.577, 4.985, 10.63], [7.979, 5.892, 11.121], [1.069, 8.822, 10.747], [0.823, 3.657, 5.69], [7.558, 2.704, 12.821], [6.089, 0.996, 10.061], [10.486, 6.298, 13.853], [0.129, 1.751, 12.378], [5.013, 3.056, 15.935], [3.788, 9.513, 8.233], [1.086, 4.467, 8.141], [6.609, 2.054, 5.58], [2.963, 7.455, 6.262], [6.804, 1.221, 12.681], [4.731, 3.863, 5.955], [8.36, 2.618, 11.41], [4.206, 5.716, 9.746], [4.02, 1.155, 5.427], [3.237, 0.837, 13.235], [6.687, 4.192, 12.724], [3.136, 6.262, 14.239], [8.201, 5.135, 7.262], [9.337, 1.757, 5.832], [6.716, 5.608, 6.693], [3.896, 2.108, 16.666], [8.079, 3.522, 7.289], [2.84, 0.066, 7.464], [6.01, 0.874, 8.455], [5.03, 7.164, 9.971], [5.057, 2.26, 6.113], [9.622, 5.495, 6.491], [9.652, 1.666, 11.108], [5.816, 0.514, 11.591], [3.342, 8.028, 7.74], [1.396, 0.926, 5.385], [5.08, 5.308, 6.68], [2.548, 9.383, 11.107], [7.065, 5.768, 12.411], [7.493, 1.018, 7.776], [2.243, 10.391, 12.311], [4.384, 1.074, 12.062], [1.676, 6.366, 6.279], [2.594, 6.017, 9.876], [5.115, 7.904, 11.416], [10.078, 2.369, 9.712], [4.261, 6.503, 5.882], [3.383, 9.777, 9.792], [7.9, 6.48, 13.578], [0.707, 5.04, 6.629], [9.95, 8.986, 11.013], [0.707, 1.94, 7.657], [2.533, 2.302, 13.445], [5.08, 1.998, 7.726], [4.532, 4.69, 10.944], [9.175, 5.069, 22.88], [10.075, 0.826, 17.986], [1.821, 3.974, 15.536], [3.924, 2.482, 23.986], [7.424, 2.483, 23.988], [6.432, 3.268, 16.696], [5.673, 6.431, 24.361], [6.637, 5.436, 16.651], [2.502, 7.6, 20.06], [7.487, 1.056, 18.599], [0.673, 6.889, 16.586], [0.477, 7.52, 20.395], [0.42, 9.206, 22.604], [9.176, 3.627, 24.41], [3.923, 9.205, 22.601], [1.436, 8.712, 14.758], [7.265, 3.693, 19.745], [3.928, 6.483, 22.402], [5.952, 7.988, 19.67], [6.345, 7.307, 15.931], [7.418, 9.204, 22.603], [9.168, 10.318, 22.888], [7.422, 6.485, 22.402], [9.169, 1.183, 24.36], [4.354, 2.796, 19.716], [0.334, 4.005, 19.81], [5.671, 10.321, 22.89], [7.428, 3.955, 22.594], [2.173, 3.624, 24.404], [3.784, 10.346, 16.616], [8.426, 5.249, 15.991], [9.591, 6.046, 17.427], [5.524, 5.258, 20.776], [0.424, 6.486, 22.401], [5.676, 5.071, 22.879], [5.672, 1.186, 24.367], [0.42, 7.728, 23.99], [0.343, 9.199, 19.253], [3.922, 7.729, 23.99], [4.057, 10.192, 18.708], [9.168, 8.873, 24.415], [4.676, 4.708, 15.766], [0.36, 0.69, 20.025], [2.072, 4.73, 20.744], [7.437, 5.678, 20.288], [0.422, 2.482, 23.984], [2.172, 6.429, 24.357], [3.926, 3.953, 22.592], [2.172, 1.182, 24.357], [0.42, 1.234, 22.401], [8.988, 10.49, 20.753], [7.619, 1.947, 20.412], [7.418, 7.729, 23.992], [2.187, 10.629, 20.796], [3.823, 4.663, 19.777], [2.172, 10.316, 22.885], [4.059, 8.104, 19.001], [1.647, 2.576, 17.153], [8.853, 7.522, 20.363], [5.85, 0.367, 20.731], [9.266, 4.958, 20.827], [10.298, 3.851, 17.792], [3.93, 1.234, 22.403], [2.172, 8.872, 24.413], [4.003, 0.985, 20.265], [5.105, 2.698, 14.355], [7.419, 1.235, 22.404], [0.424, 3.954, 22.59], [5.669, 8.876, 24.419], [2.176, 5.068, 22.879], [9.172, 6.431, 24.359], [5.674, 3.629, 24.405], [8.544, 2.804, 14.074], [7.781, 9.112, 19.31], [6.969, 9.128, 15.265], [1.7, 7.359, 13.358], [0.229, 9.279, 16.705], [0.175, 1.898, 15.593], [0.311, 6.039, 19.108], [2.747, 5.946, 16.594], [3.765, 0.056, 14.534], [3.271, 8.353, 17.064], [0.29, 3.098, 14.005], [1.916, 0.462, 16.936], [8.579, 1.846, 17.037], [5.902, 9.34, 11.59], [9.006, 8.047, 17.598], [5.719, 6.735, 12.403], [1.472, 2.246, 19.234], [9.608, 2.394, 20.277], [4.364, 6.125, 18.325], [2.562, 4.259, 18.083], [3.922, 4.2, 13.158], [8.447, 10.461, 16.105], [5.835, 9.912, 16.694], [7.58, 5.956, 18.311]]}, "run_times": ["melt and quench of 2 cells with the learned potential PET-MAD, 64 runs (168 atoms): 4,283 to 6,099 s each on 4 vCPUs (AMD EPYC).", "r²SCAN relaxation, 128 runs (168 atoms): 510 to 3,477 s each on 16 vCPUs (AMD EPYC, Intel Xeon).", "HSE06 single point, 4 runs (168 atoms): 760 to 1,526 s each on 16 vCPUs (AMD EPYC, Intel Xeon)."]}